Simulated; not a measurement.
{"formula": "ZnSnSbAs", "space_group": "Cc", "property": "point defect", "of": {"defect": "Nb on Sn's site"}, "method": {"name": "r²SCAN+rVV10 supercell at one k-point, searched from several starting structures in PBEsol, corrected for its size, and set against HSE06's band edges", "program": "VASP 6.6.1, with our DFT code for the band edges and the permittivity, and pydefect 0.10.1 for the correction"}, "notes": ["Where Nb has a partly filled d or f shell, its levels are less sure, since r²SCAN misplaces such a shell.", "The remaining notes are on the crystal's structure and ground state.", "The ground state's two gaps alone don't show whether spin–orbit coupling has inverted the bands.", "With spin–orbit coupling a gap in r²SCAN+rVV10 is usually too narrow, unless the bands are inverted, so it needn't be nearer the real one than the gap without."], "caution": "Some of these results are doubtful; see the notes after them.", "values": {"host_band_gap_eV": 0.51, "stable_charges": [0, -1], "transition_levels": [{"charges": "0/-1", "above_valence_band_eV": 0.33, "below_conduction_band_eV": 0.19}], "formation_energy_with_fermi_level_at_valence_band_top_eV": {"+1": 2.45, "0": 2.34, "-1": 2.67, "-2": 4.06}, "formation_energy_with_fermi_level_in_mid_gap_eV": 2.34, "growth_for_these_energies": {"favours_the_defect": "most", "chemical_potentials_from_elements_at_0_K_eV": {"Nb": -1.26, "Sn": -0.16}, "in_equilibrium_with": ["the phases into which the crystal would decompose, in its place", "solid ZnSnAs₂ from the Materials Project", "solid ZnSnSb₂ from the Materials Project", "solid NbAs from the Materials Project", "solid Zn₃As₂ from the Materials Project", "solid ZnSb₂ (structure by analogy)"]}, "unpaired_electrons": {"0": 1, "-1": 2}, "capture_of_a_carrier": {"charge_before": -1, "captures": "hole", "zero_phonon_line_eV": 0.33, "relaxation_energy_eV": 0.08, "mean_phonon_energy_meV": null, "huang_rhys_factor": null, "classical_barrier_to_nonradiative_capture_eV": null, "emission_peak_if_radiative_eV": 0.24, "emission_width_at_300_K_eV": 0.16}}, "structure": {"cell": {"a": 8.575, "b": 8.574, "c": 7.418, "beta": 125.18}, "sites": [["Zn", "4a", 0, 0.1393, 0], ["Sn", "4a", 0.025, 0.3851, 0.5], ["Sb", "4a", 0.1249, 0.1114, 0.7507], ["As", "4a", 0.1498, 0.3632, 0.2494]], "relaxed_in": "r²SCAN+rVV10", "starting_structure": "a calculated one from the Open Quantum Materials Database"}, "ground_state": {"method": "r²SCAN+rVV10", "program": "our DFT code", "energy_above_hull_meV_per_atom": 12, "magnetic_order": "none"}, "notes_on_the_results": {"notes": ["Charges from +1 to −3 were calculated, in a supercell of 48 atoms whose images lie 11.3 Å apart. There, at one mean-value k-point, away from Γ, VASP relaxed 16 defect structures with PBEsol, and then, with r²SCAN+rVV10, the best at each charge that the defect held. A relaxation stops, often at its first step in the second functional, once it is predicted to gain under 4 meV more in the first or 8 meV in the second, and that gain is counted. One that runs out of steps may have up to 50 meV left. The size correction (after Kumagai and Oba) uses a static permittivity of 14.4 to 17.0 by axis, from our DFT code's perturbation theory with r²SCAN. That functional gives this crystal a direct gap of only 0.19 eV, so the permittivity is a rough one, from a coarse k-mesh that avoids the points of high symmetry.", "Aligned by the mean electrostatic potential, HSE06's valence-band top lies 0.14 eV below r²SCAN+rVV10's, and its conduction-band bottom 0.20 eV above r²SCAN+rVV10's, whose gap is 0.17 eV with the supercell's settings. These values leave out spin–orbit coupling, which narrows the ground state's gap by 0.11 eV. Unless it is said below, a deep level stays put while those edges move, so its depth changes by that edge's shift.", "No positive state was found to be stable in the gap (though the crossing (+1/0) lies only 0.11 eV inside the valence band).", "At a charge of 0, with one unpaired electron and 80% of the atoms' spin on one Nb, it has 2 As at 2.54 Å and 2 Sb at 2.75 Å, where Sn had 2 As at 2.63 Å and 2 Sb at 2.81 Å. At a charge of −1, with two unpaired electrons and 82% of the atoms' spin on one Nb, it has 2 As at 2.56 Å and 2 Sb at 2.77 Å, where Sn had 2 As at 2.63 Å and 2 Sb at 2.81 Å.", "These energies put the crystal 12 meV per atom above its competing phases of other formulas, which is within the functional's error, so it is taken as level with them, which narrows the chemical potentials' range or fixes them.", "At a charge of −1 the defect can capture a hole from the valence-band top, which frees 0.33 eV. The atoms then move, by 1.9 amu^½ Å in mass-weighted distance, and give 0.08 eV to phonons, so the emission peaks at 0.24 eV. They relax too little within the cell for the phonons' energy to be told from noise, but by a classical estimate the band is 0.16 eV wide at half its height at 300 K. As it came, that energy is 21 meV, for a Huang–Rhys factor of 4.1, which is only for information. The two states' parabolas cross 0.17 eV up, which is the classical barrier to capture without light. Any error in HSE06's gap passes into these energies. With so little relaxation the barrier can't be told from noise either. In our tests in GaN, this method's emission peaks were 0.15 to 0.9 eV too low.", "With the Fermi level at the valence-band top, the formation energy is 5.35 eV at a charge of −3. By these runs that charge is never stable, and in a larger cell the defect may not keep it.", "At a charge of −2, where it isn't stable, the last carriers may be the band's own, which only so small a cell holds near the defect. The level (0/−1) lies inside r²SCAN's own conduction band, and would leave the gap if it moved with that edge to HSE06's. Each charge's spin was chosen at a k-point that splits degenerate levels, and in PBEsol unless another came close there, so a higher one may be the true one. Only the nearest neighbours are listed, so longer bonds may be left out.", "The remaining notes are on the crystal's structure and ground state.", "In r²SCAN+rVV10, a gap as narrow as this crystal's is often half the real one, or less."], "on_the_method": {"known_error": "Twenty donors' levels were 0.15 eV from measured ones on average, but the seven deeper than 0.1 eV were 0.4 off and the worst 1.4; formation energies were 0.5 eV off for Schottky and Frenkel pairs, nearly all in halides, and a like calculation of neutral oxygen vacancies was 0.8 eV off."}}, "run_times": {"this_property": ["Our DFT code, r²SCAN single point, 2 runs (8 atoms): 11 s (45 k-points) and 29 s (180 k-points) on 4 vCPUs (AMD EPYC).", "Our DFT code, r²SCAN single point with band energies (8 atoms, 5×5×5 k-mesh, bands at 194 k-points): 17 s on 16 vCPUs (AMD EPYC).", "Our DFT code, r²SCAN single point with band energies, 2 runs (8 atoms, 5×5×5 k-mesh): 19 s (bands at 5 k-points) and 26 s (bands at 20 k-points) on 4 vCPUs (AMD EPYC).", "Our DFT code, HSE06 single point with band energies, 2 runs (8 atoms, 75 k-points): 2.2 min (bands at 3 k-points) and 3.0 min (bands at 5 k-points) on 16 vCPUs (AMD EPYC).", "Our DFT code, r²SCAN single point with band energies (8 atoms, 75 k-points, bands at 4 k-points): 13 s on 4 vCPUs (AMD EPYC).", "Our DFT code, r²SCAN DFPT permittivity and Born charges with their ground state (8 atoms, 36 k-points): 1.9 min on 16 vCPUs (AMD EPYC).", "Our DFT code, r²SCAN DFPT Γ-point phonons with their ground state (8 atoms, 36 k-points): 28 s on 16 vCPUs (AMD EPYC).", "pydefect, finite-size charge corrections, 26 runs: 2 to 3 s each on 4 vCPUs (AMD EPYC), summing to 53 s.", "Its runs, timed or not, include those on the perfect crystal, and any on an element, but not those behind its hull of competing phases."]}}